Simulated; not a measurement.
{"material": "amorphous Al₀.₉Ba₀.₁O₁.₀₅N₀.₂₆ on 4H-SiC", "family": "amorphous insulators on GaN and silicon carbide", "design": {"channel": "4H-SiC", "host": "Al", "guest": "Ba", "share": 0.1, "nitrogen": 0.2}, "what": "one periodic stack of amorphous Al₀.₉Ba₀.₁O₁.₀₅N₀.₂₆ and 4H-SiC(0001), with two interfaces", "formula": "Al45Ba5C120H24N15O62Si120", "method": "Quenched from the melt with the learned potential PET-MAD, and partly relaxed in r²SCAN with the channel's inner planes held. The barriers use this stack's line-up, HSE06 edges for the channel, and dielectric-dependent PBE0 edges for the vibrating glass. The channel is two mirrored halves, whose backs are capped with hydrogen and face each other across a gap.", "check_against_measurements": {"summary": "Barriers for holes were compared with 18 photoemission values from three groups, mostly of simple oxides on GaN. A change of insulator within one group's values was 0.63 eV off, against 1.03 eV for predicting no change, but among the metal oxides alone it was hardly better than predicting no change. Barriers for electrons failed the same check (1.6 eV off, no better than no change), and oxynitrides, the interface's own dipole and the other properties are unchecked.", "properties": {"barrier for holes": {"bar": "missed, with an error in a change of 0.63 eV, where 0.5 was allowed and predicting no change gives 1.03", "least_change_taken_as_resolved": "0.65 eV"}}, "failed": {"barrier for electrons": "an error in a change of 1.63 eV, against a bar of 0.50 and 1.60 for predicting no change"}}, "known_limit": "Against 12 measured cases on GaN and SiC, ten of this method's conduction edges were within about 0.8 eV, as often high as low. MgO's was about 3 eV too low, and that of an oxide of Al and Ti 1.5 eV too high. So a change in the barrier for electrons between insulators was no better than predicting none.", "caveats": ["By our own rule, a cell is partly crystallised if its cations' strongest Bragg peak is over half a perfect crystal's. Glassy ones have 0.15 to 0.4 of it, and some lie between.", "The hybrid's gaps of these glasses can miss those of real films by about 2 eV either way. Silica's is 9.9 eV against a measured 8.9 (Afanas'ev and Stesmans, 2000), and MgO's barriers on GaN are 2.3 eV for holes and 0.1 for electrons, against a measured 1.2 and 2.8 (Supardan and colleagues, 2019)."], "against_photoemission": "This very pair wasn't compared. In the check's Al₂O₃ on 4H-SiC, the insulator's conduction edge over the channel's valence edge is 0.82 eV below one group's measured value, and the barrier for holes is 0.71 eV above one group's measured value. Nitrogen moves the valence edge, and this design may miss by another amount.", "quench_ps": 13.8, "partly_crystallised": false, "strongest_bragg_peak_of_the_cations": 0.188, "barriers_ev": {"electrons": 1.49, "holes": 0.787}, "r2scan_gap_at_one_k_point_ev": 2.303, "largest_force_left_ev_angstrom": 0.042, "structure_from_learned_potential": {"lattice_angstrom": [[9.228, 5.328, 0.0], [-9.228, 5.328, 0.0], [0.0, 0.0, 45.665]], "sites_fractional": [["Si", 0.0, 0.5047, 0.5986], ["Si", 0.1723, 0.8405, 0.5965], ["Si", 0.0064, 0.0055, 0.5999], ["Si", 0.1698, 0.3366, 0.6014], ["Si", 0.3336, 0.6711, 0.6017], ["Si", 0.3378, 0.174, 0.6014], ["Si", 0.4994, 0.5037, 0.6014], ["Si", 0.6625, 0.8318, 0.6017], ["Si", 0.5043, 0.001, 0.5982], ["Si", 0.667, 0.339, 0.6003], ["Si", 0.84, 0.6761, 0.6021], ["Si", 0.8345, 0.1706, 0.5994], ["C", 0.1679, 0.67, 0.5862], ["C", 0.339, 0.0076, 0.5856], ["C", 0.1703, 0.1719, 0.5867], ["C", 0.334, 0.5046, 0.5874], ["C", 0.5002, 0.8333, 0.5858], ["C", 0.5008, 0.3385, 0.5866], ["C", 0.6695, 0.6692, 0.5881], ["C", 0.8341, 0.0012, 0.5882], ["C", 0.669, 0.1709, 0.5861], ["C", 0.835, 0.5065, 0.5866], ["C", 0.003, 0.8381, 0.5857], ["C", 0.0026, 0.3371, 0.5868], ["Si", 0.167, 0.6668, 0.5446], ["Si", 0.3347, 0.0021, 0.5445], ["Si", 0.1677, 0.1679, 0.5452], ["Si", 0.3335, 0.5007, 0.5456], ["Si", 0.5, 0.8327, 0.5449], ["Si", 0.4998, 0.3342, 0.5453], ["Si", 0.6671, 0.6667, 0.5458], ["Si", 0.833, 0.9999, 0.5456], ["Si", 0.6669, 0.1674, 0.5448], ["Si", 0.8332, 0.5015, 0.5451], ["Si", 0.9998, 0.8337, 0.5446], ["Si", 0.0006, 0.3339, 0.545], ["C", 0.1667, 0.5, 0.5313], ["C", 0.3333, 0.8333, 0.5313], ["C", 0.1667, 1.0, 0.5313], ["C", 0.3333, 0.3333, 0.5313], ["C", 0.5, 0.6667, 0.5313], ["C", 0.5, 0.1667, 0.5313], ["C", 0.6667, 0.5, 0.5313], ["C", 0.8333, 0.8333, 0.5313], ["C", 0.6667, 1.0, 0.5313], ["C", 0.8333, 0.3333, 0.5313], ["C", 0.0, 0.6667, 0.5313], ["C", 0.0, 0.1667, 0.5313], ["Si", 0.1667, 0.5, 0.4898], ["Si", 0.3333, 0.8333, 0.4898], ["Si", 0.1667, 1.0, 0.4898], ["Si", 0.3333, 0.3333, 0.4898], ["Si", 0.5, 0.6667, 0.4898], ["Si", 0.5, 0.1667, 0.4898], ["Si", 0.6667, 0.5, 0.4898], ["Si", 0.8333, 0.8333, 0.4898], ["Si", 0.6667, 1.0, 0.4898], ["Si", 0.8333, 0.3333, 0.4898], ["Si", 0.0, 0.6667, 0.4898], ["Si", 0.0, 0.1667, 0.4898], ["C", 0.1667, 0.6667, 0.476], ["C", 0.3333, 0.0, 0.476], ["C", 0.1667, 0.1667, 0.476], ["C", 0.3333, 0.5, 0.476], ["C", 0.5, 0.8333, 0.476], ["C", 0.5, 0.3333, 0.476], ["C", 0.6667, 0.6667, 0.476], ["C", 0.8333, 0.0, 0.476], ["C", 0.6667, 0.1667, 0.476], ["C", 0.8333, 0.5, 0.476], ["C", 0.0, 0.8333, 0.476], ["C", 0.0, 0.3333, 0.476], ["Si", 0.1667, 0.6667, 0.4347], ["Si", 0.3333, 0.0, 0.4347], ["Si", 0.1667, 0.1667, 0.4347], ["Si", 0.3333, 0.5, 0.4347], ["Si", 0.5, 0.8333, 0.4347], ["Si", 0.5, 0.3333, 0.4347], ["Si", 0.6667, 0.6667, 0.4347], ["Si", 0.8333, 0.0, 0.4347], ["Si", 0.6667, 0.1667, 0.4347], ["Si", 0.8333, 0.5, 0.4347], ["Si", 0.0, 0.8333, 0.4347], ["Si", 0.0, 0.3333, 0.4347], ["C", 1.0, 0.5, 0.421], ["C", 0.1667, 0.8333, 0.421], ["C", 0.0, 0.0, 0.421], ["C", 0.1667, 0.3333, 0.421], ["C", 0.3333, 0.6667, 0.421], ["C", 0.3333, 0.1667, 0.421], ["C", 0.5, 0.5, 0.421], ["C", 0.6667, 0.8333, 0.421], ["C", 0.5, 1.0, 0.421], ["C", 0.6667, 0.3333, 0.421], ["C", 0.8333, 0.6667, 0.421], ["C", 0.8333, 0.1667, 0.421], ["Si", 1.0, 0.5, 0.3796], ["Si", 0.1667, 0.8333, 0.3796], ["Si", 0.0, 0.0, 0.3796], ["Si", 0.1667, 0.3333, 0.3796], ["Si", 0.3333, 0.6667, 0.3796], ["Si", 0.3333, 0.1667, 0.3796], ["Si", 0.5, 0.5, 0.3796], ["Si", 0.6667, 0.8333, 0.3796], ["Si", 0.5, 1.0, 0.3796], ["Si", 0.6667, 0.3333, 0.3796], ["Si", 0.8333, 0.6667, 0.3796], ["Si", 0.8333, 0.1667, 0.3796], ["C", 0.1667, 0.6667, 0.3658], ["C", 0.3333, 0.0, 0.3658], ["C", 0.1667, 0.1667, 0.3658], ["C", 0.3333, 0.5, 0.3658], ["C", 0.5, 0.8333, 0.3658], ["C", 0.5, 0.3333, 0.3658], ["C", 0.6667, 0.6667, 0.3658], ["C", 0.8333, 0.0, 0.3658], ["C", 0.6667, 0.1667, 0.3658], ["C", 0.8333, 0.5, 0.3658], ["C", 0.0, 0.8333, 0.3658], ["C", 0.0, 0.3333, 0.3658], ["H", 0.1667, 0.6667, 0.3423], ["H", 0.3333, 0.0, 0.3423], ["H", 0.1667, 0.1667, 0.3423], ["H", 0.3333, 0.5, 0.3423], ["H", 0.5, 0.8333, 0.3423], ["H", 0.5, 0.3333, 0.3423], ["H", 0.6667, 0.6667, 0.3423], ["H", 0.8333, 0.0, 0.3423], ["H", 0.6667, 0.1667, 0.3423], ["H", 0.8333, 0.5, 0.3423], ["H", 0.0, 0.8333, 0.3423], ["H", 0.0, 0.3333, 0.3423], ["Si", 0.0037, 0.5025, 0.001], ["Si", 0.1635, 0.8323, 0.0014], ["Si", 0.9968, 0.0035, 0.9995], ["Si", 0.1674, 0.3364, 0.998], ["Si", 0.3351, 0.6682, 0.0006], ["Si", 0.3267, 0.1672, 0.9999], ["Si", 0.5011, 0.5084, 0.9997], ["Si", 0.6711, 0.8372, 0.0011], ["Si", 0.5018, 0.0062, 0.9989], ["Si", 0.6622, 0.3401, 0.9992], ["Si", 0.8354, 0.6708, 0.0002], ["Si", 0.8308, 0.1721, 0.0005], ["C", 0.1689, 0.6695, 0.0143], ["C", 0.3328, 0.0012, 0.0125], ["C", 0.1637, 0.1689, 0.0131], ["C", 0.3326, 0.5028, 0.0141], ["C", 0.502, 0.8381, 0.0123], ["C", 0.4944, 0.3355, 0.0132], ["C", 0.6706, 0.6717, 0.0145], ["C", 0.8328, 0.0049, 0.014], ["C", 0.6631, 0.1716, 0.0134], ["C", 0.8349, 0.5025, 0.0131], ["C", 0.0008, 0.8377, 0.0139], ["C", 0.001, 0.3358, 0.0134], ["Si", 0.167, 0.6667, 0.0557], ["Si", 0.3337, 0.0005, 0.055], ["Si", 0.1663, 0.1676, 0.0549], ["Si", 0.3329, 0.5, 0.0551], ["Si", 0.5004, 0.8342, 0.055], ["Si", 0.4986, 0.3336, 0.0548], ["Si", 0.6675, 0.6675, 0.0555], ["Si", 0.8335, 0.0008, 0.0553], ["Si", 0.6657, 0.1675, 0.055], ["Si", 0.8334, 0.5, 0.055], ["Si", 1.0, 0.8342, 0.0553], ["Si", 0.0005, 0.3338, 0.055], ["C", 0.1667, 0.5, 0.0688], ["C", 0.3333, 0.8333, 0.0688], ["C", 0.1667, 1.0, 0.0688], ["C", 0.3333, 0.3333, 0.0688], ["C", 0.5, 0.6667, 0.0688], ["C", 0.5, 0.1667, 0.0688], ["C", 0.6667, 0.5, 0.0688], ["C", 0.8333, 0.8333, 0.0688], ["C", 0.6667, 1.0, 0.0688], ["C", 0.8333, 0.3333, 0.0688], ["C", 0.0, 0.6667, 0.0688], ["C", 0.0, 0.1667, 0.0688], ["Si", 0.1667, 0.5, 0.1103], ["Si", 0.3333, 0.8333, 0.1103], ["Si", 0.1667, 1.0, 0.1103], ["Si", 0.3333, 0.3333, 0.1103], ["Si", 0.5, 0.6667, 0.1103], ["Si", 0.5, 0.1667, 0.1103], ["Si", 0.6667, 0.5, 0.1103], ["Si", 0.8333, 0.8333, 0.1103], ["Si", 0.6667, 1.0, 0.1103], ["Si", 0.8333, 0.3333, 0.1103], ["Si", 0.0, 0.6667, 0.1103], ["Si", 0.0, 0.1667, 0.1103], ["C", 0.1667, 0.6667, 0.1241], ["C", 0.3333, 0.0, 0.1241], ["C", 0.1667, 0.1667, 0.1241], ["C", 0.3333, 0.5, 0.1241], ["C", 0.5, 0.8333, 0.1241], ["C", 0.5, 0.3333, 0.1241], ["C", 0.6667, 0.6667, 0.1241], ["C", 0.8333, 0.0, 0.1241], ["C", 0.6667, 0.1667, 0.1241], ["C", 0.8333, 0.5, 0.1241], ["C", 0.0, 0.8333, 0.1241], ["C", 0.0, 0.3333, 0.1241], ["Si", 0.1667, 0.6667, 0.1654], ["Si", 0.3333, 0.0, 0.1654], ["Si", 0.1667, 0.1667, 0.1654], ["Si", 0.3333, 0.5, 0.1654], ["Si", 0.5, 0.8333, 0.1654], ["Si", 0.5, 0.3333, 0.1654], ["Si", 0.6667, 0.6667, 0.1654], ["Si", 0.8333, 0.0, 0.1654], ["Si", 0.6667, 0.1667, 0.1654], ["Si", 0.8333, 0.5, 0.1654], ["Si", 0.0, 0.8333, 0.1654], ["Si", 0.0, 0.3333, 0.1654], ["C", 1.0, 0.5, 0.1791], ["C", 0.1667, 0.8333, 0.1791], ["C", 0.0, 0.0, 0.1791], ["C", 0.1667, 0.3333, 0.1791], ["C", 0.3333, 0.6667, 0.1791], ["C", 0.3333, 0.1667, 0.1791], ["C", 0.5, 0.5, 0.1791], ["C", 0.6667, 0.8333, 0.1791], ["C", 0.5, 1.0, 0.1791], ["C", 0.6667, 0.3333, 0.1791], ["C", 0.8333, 0.6667, 0.1791], ["C", 0.8333, 0.1667, 0.1791], ["Si", 1.0, 0.5, 0.2205], ["Si", 0.1667, 0.8333, 0.2205], ["Si", 0.0, 0.0, 0.2205], ["Si", 0.1667, 0.3333, 0.2205], ["Si", 0.3333, 0.6667, 0.2205], ["Si", 0.3333, 0.1667, 0.2205], ["Si", 0.5, 0.5, 0.2205], ["Si", 0.6667, 0.8333, 0.2205], ["Si", 0.5, 1.0, 0.2205], ["Si", 0.6667, 0.3333, 0.2205], ["Si", 0.8333, 0.6667, 0.2205], ["Si", 0.8333, 0.1667, 0.2205], ["C", 0.1667, 0.6667, 0.2344], ["C", 0.3333, 0.0, 0.2344], ["C", 0.1667, 0.1667, 0.2344], ["C", 0.3333, 0.5, 0.2344], ["C", 0.5, 0.8333, 0.2344], ["C", 0.5, 0.3333, 0.2344], ["C", 0.6667, 0.6667, 0.2344], ["C", 0.8333, 0.0, 0.2344], ["C", 0.6667, 0.1667, 0.2344], ["C", 0.8333, 0.5, 0.2344], ["C", 0.0, 0.8333, 0.2344], ["C", 0.0, 0.3333, 0.2344], ["H", 0.1667, 0.6667, 0.2578], ["H", 0.3333, 0.0, 0.2578], ["H", 0.1667, 0.1667, 0.2578], ["H", 0.3333, 0.5, 0.2578], ["H", 0.5, 0.8333, 0.2578], ["H", 0.5, 0.3333, 0.2578], ["H", 0.6667, 0.6667, 0.2578], ["H", 0.8333, 0.0, 0.2578], ["H", 0.6667, 0.1667, 0.2578], ["H", 0.8333, 0.5, 0.2578], ["H", 0.0, 0.8333, 0.2578], ["H", 0.0, 0.3333, 0.2578], ["Al", 0.4762, 0.382, 0.8846], ["N", 0.7072, 0.64, 0.7781], ["O", 0.1381, 0.9901, 0.6821], ["N", 0.743, 0.3398, 0.8666], ["O", 0.3398, 0.6628, 0.9636], ["N", 0.7907, 0.936, 0.8622], ["Al", 0.2039, 0.4655, 0.779], ["Al", 0.4059, 0.3629, 0.7128], ["N", 0.1697, 0.3424, 0.9607], ["Al", 0.0837, 0.8753, 0.765], ["Al", 0.3527, 0.0096, 0.6498], ["O", 0.461, 0.5193, 0.7363], ["Ba", 0.1382, 0.7193, 0.8711], ["Al", 0.0096, 0.5376, 0.8062], ["O", 0.216, 0.5536, 0.9087], ["N", 0.3887, 0.5415, 0.8012], ["N", 0.0188, 0.6886, 0.7804], ["Al", 0.733, 0.478, 0.842], ["Al", 0.6318, 0.894, 0.8868], ["O", 0.814, 0.173, 0.9656], ["Al", 0.7803, 0.4261, 0.9028], ["N", 0.3475, 0.1749, 0.6401], ["Al", 0.992, 0.6595, 0.9474], ["Al", 0.8939, 0.8288, 0.8681], ["Al", 0.395, 0.3974, 0.8242], ["Al", 0.5846, 0.9281, 0.7721], ["O", 0.4195, 0.1893, 0.8772], ["Al", 0.1475, 0.6374, 0.6581], ["O", 0.5589, 0.8258, 0.7406], ["O", 0.3973, 0.3301, 0.9218], ["O", 0.0281, 0.0058, 0.6358], ["Al", 0.0366, 0.8523, 0.654], ["N", 0.2157, 0.8639, 0.7405], ["O", 0.2994, 0.1373, 0.9631], ["O", 0.672, 0.2369, 0.9172], ["Al", 0.8108, 0.8312, 0.7835], ["O", 0.1743, 0.3303, 0.6375], ["Al", 0.5099, 0.683, 0.9456], ["O", 0.4928, 0.9847, 0.6344], ["O", 0.0009, 0.3917, 0.7788], ["O", 0.2583, 0.957, 0.9119], ["O", 0.2757, 0.336, 0.6859], ["O", 0.1908, 0.3006, 0.7659], ["O", 0.4946, 0.0137, 0.9606], ["O", 0.7655, 0.3945, 0.7533], ["O", 0.6866, 0.8896, 0.7971], ["O", 0.6448, 0.4743, 0.9066], ["Al", 0.4206, 0.6622, 0.7272], ["Al", 0.8029, 0.0107, 0.8254], ["Al", 0.6848, 0.1108, 0.9386], ["O", 0.8146, 0.1809, 0.8199], ["Al", 0.8093, 0.548, 0.7772], ["O", 0.6556, 0.9656, 0.6825], ["Al", 0.5031, 0.835, 0.6601], ["O", 0.2136, 0.2419, 0.8345], ["Al", 0.8844, 0.3136, 0.8489], ["O", 0.0712, 0.7287, 0.6799], ["O", 0.5573, 0.003, 0.8809], ["O", 0.9385, 0.9789, 0.8092], ["O", 0.0336, 0.5272, 0.9642], ["O", 0.2017, 0.6226, 0.8009], ["O", 0.9921, 0.5046, 0.6358], ["O", 0.3424, 0.4408, 0.8729], ["O", 0.6729, 0.836, 0.9638], ["Al", 0.1629, 0.2899, 0.87], ["N", 0.5321, 0.7267, 0.9077], ["O", 0.9758, 0.2393, 0.871], ["Al", 0.1175, 0.0479, 0.8232], ["O", 0.1617, 0.8234, 0.964], ["N", 0.0954, 0.95, 0.8573], ["O", 0.1852, 0.855, 0.6333], ["O", 0.8226, 0.2786, 0.6864], ["Al", 0.5161, 0.5259, 0.7751], ["Ba", 0.9595, 0.1438, 0.7393], ["Al", 0.2958, 0.2145, 0.7696], ["N", 0.5177, 0.5356, 0.9636], ["Al", 0.8177, 0.1159, 0.6722], ["O", 0.773, 0.0229, 0.9185], ["N", 0.1314, 0.1616, 0.9012], ["O", 0.4879, 0.4913, 0.6378], ["Al", 0.5151, 0.3507, 0.6534], ["N", 0.3226, 0.6727, 0.6396], ["O", 0.9816, 0.999, 0.9638], ["Al", 0.8283, 0.3481, 0.6515], ["O", 0.3675, 0.939, 0.6832], ["O", 0.9438, 0.5753, 0.914], ["O", 0.3832, 0.7127, 0.8539], ["Ba", 0.9948, 0.5228, 0.7229], ["O", 0.6498, 0.3543, 0.9641], ["O", 0.9752, 0.1197, 0.6828], ["Al", 0.7953, 0.2876, 0.785], ["O", 0.4461, 0.3401, 0.7902], ["Al", 0.8337, 0.9084, 0.9399], ["Al", 0.225, 0.0607, 0.8863], ["Ba", 0.7135, 0.731, 0.6897], ["O", 0.1533, 0.5156, 0.6828], ["O", 0.6943, 0.1163, 0.7654], ["O", 0.1944, 0.0426, 0.788], ["Al", 0.5621, 0.4245, 0.9419], ["O", 0.4142, 0.848, 0.79], ["O", 0.8434, 0.6555, 0.856], ["O", 0.8696, 0.7108, 0.638], ["Al", 0.3798, 0.698, 0.816], ["O", 0.554, 0.3929, 0.6907], ["O", 0.5477, 0.4384, 0.8469], ["Ba", 0.5738, 0.1641, 0.7196], ["O", 0.8342, 0.19, 0.6356], ["N", 0.6715, 0.3478, 0.6375], ["O", 0.9373, 0.9005, 0.7535], ["Al", 0.2052, 0.8891, 0.7025], ["O", 0.0338, 0.4832, 0.8419], ["O", 0.3573, 0.2113, 0.7344], ["N", 0.8024, 0.4371, 0.8088], ["O", 0.8559, 0.6791, 0.9644], ["O", 0.8981, 0.8762, 0.9074], ["O", 0.6383, 0.8203, 0.637], ["Al", 0.1446, 0.1649, 0.6643], ["Al", 0.2365, 0.7481, 0.7692], ["Al", 0.313, 0.9862, 0.9473], ["O", 0.2583, 0.6061, 0.7482], ["Al", 0.1789, 0.5057, 0.9451], ["O", 0.4455, 0.6662, 0.6879], ["Al", 0.2919, 0.4956, 0.6649], ["Al", 0.2226, 0.2374, 0.937], ["Al", 0.926, 0.0681, 0.891], ["Al", 0.5806, 0.173, 0.8811], ["Al", 0.3722, 0.614, 0.886]]}, "structure_after_r2scan": {"lattice_angstrom": [[9.228, 5.328, 0.0], [-9.228, 5.328, 0.0], [0.0, 0.0, 45.665]], "sites_fractional": [["Si", 0.998, 0.501, 0.5985], ["Si", 0.1704, 0.8365, 0.5961], ["Si", 0.0051, 0.0015, 0.6], ["Si", 0.169, 0.3336, 0.6014], ["Si", 0.3321, 0.6681, 0.6023], ["Si", 0.3361, 0.1702, 0.6012], ["Si", 0.4998, 0.5007, 0.6016], ["Si", 0.6598, 0.8303, 0.6017], ["Si", 0.5012, 0.9998, 0.5982], ["Si", 0.6672, 0.3365, 0.6003], ["Si", 0.8385, 0.6732, 0.6015], ["Si", 0.8333, 0.167, 0.5994], ["C", 0.1663, 0.6664, 0.586], ["C", 0.3365, 0.0044, 0.5852], ["C", 0.1686, 0.1688, 0.5866], ["C", 0.3339, 0.502, 0.5877], ["C", 0.4981, 0.8322, 0.5859], ["C", 0.5003, 0.3357, 0.5865], ["C", 0.6681, 0.6675, 0.5881], ["C", 0.8332, 0.9984, 0.5883], ["C", 0.6679, 0.1681, 0.586], ["C", 0.834, 0.5041, 0.5863], ["C", 0.0019, 0.8355, 0.5854], ["C", 0.0016, 0.3342, 0.5868], ["Si", 0.1668, 0.666, 0.5447], ["Si", 0.3342, 0.0016, 0.5444], ["Si", 0.1674, 0.1673, 0.5453], ["Si", 0.3336, 0.5004, 0.5458], ["Si", 0.4994, 0.8323, 0.545], ["Si", 0.4998, 0.3337, 0.5453], ["Si", 0.6667, 0.6664, 0.5459], ["Si", 0.833, 0.9993, 0.5457], ["Si", 0.6667, 0.1669, 0.5449], ["Si", 0.8331, 0.5011, 0.5451], ["Si", 0.9996, 0.8333, 0.5445], ["Si", 0.0006, 0.3334, 0.5451], ["C", 0.1667, 0.5, 0.5313], ["C", 0.3333, 0.8333, 0.5313], ["C", 0.1667, 1.0, 0.5313], ["C", 0.3333, 0.3333, 0.5313], ["C", 0.5, 0.6667, 0.5313], ["C", 0.5, 0.1667, 0.5313], ["C", 0.6667, 0.5, 0.5313], ["C", 0.8333, 0.8333, 0.5313], ["C", 0.6667, 1.0, 0.5313], ["C", 0.8333, 0.3333, 0.5313], ["C", 0.0, 0.6667, 0.5313], ["C", 0.0, 0.1667, 0.5313], ["Si", 0.1667, 0.5, 0.4898], ["Si", 0.3333, 0.8333, 0.4898], ["Si", 0.1667, 1.0, 0.4898], ["Si", 0.3333, 0.3333, 0.4898], ["Si", 0.5, 0.6667, 0.4898], ["Si", 0.5, 0.1667, 0.4898], ["Si", 0.6667, 0.5, 0.4898], ["Si", 0.8333, 0.8333, 0.4898], ["Si", 0.6667, 1.0, 0.4898], ["Si", 0.8333, 0.3333, 0.4898], ["Si", 0.0, 0.6667, 0.4898], ["Si", 0.0, 0.1667, 0.4898], ["C", 0.1667, 0.6667, 0.476], ["C", 0.3333, 0.0, 0.476], ["C", 0.1667, 0.1667, 0.476], ["C", 0.3333, 0.5, 0.476], ["C", 0.5, 0.8333, 0.476], ["C", 0.5, 0.3333, 0.476], ["C", 0.6667, 0.6667, 0.476], ["C", 0.8333, 0.0, 0.476], ["C", 0.6667, 0.1667, 0.476], ["C", 0.8333, 0.5, 0.476], ["C", 0.0, 0.8333, 0.476], ["C", 0.0, 0.3333, 0.476], ["Si", 0.1667, 0.6667, 0.4347], ["Si", 0.3333, 0.0, 0.4347], ["Si", 0.1667, 0.1667, 0.4347], ["Si", 0.3333, 0.5, 0.4347], ["Si", 0.5, 0.8333, 0.4347], ["Si", 0.5, 0.3333, 0.4347], ["Si", 0.6667, 0.6667, 0.4347], ["Si", 0.8333, 0.0, 0.4347], ["Si", 0.6667, 0.1667, 0.4347], ["Si", 0.8333, 0.5, 0.4347], ["Si", 0.0, 0.8333, 0.4347], ["Si", 0.0, 0.3333, 0.4347], ["C", 1.0, 0.5, 0.421], ["C", 0.1667, 0.8333, 0.421], ["C", 0.0, 0.0, 0.421], ["C", 0.1667, 0.3333, 0.421], ["C", 0.3333, 0.6667, 0.421], ["C", 0.3333, 0.1667, 0.421], ["C", 0.5, 0.5, 0.421], ["C", 0.6667, 0.8333, 0.421], ["C", 0.5, 1.0, 0.421], ["C", 0.6667, 0.3333, 0.421], ["C", 0.8333, 0.6667, 0.421], ["C", 0.8333, 0.1667, 0.421], ["Si", 1.0, 0.5, 0.3796], ["Si", 0.1667, 0.8333, 0.3796], ["Si", 0.0, 0.0, 0.3796], ["Si", 0.1667, 0.3333, 0.3796], ["Si", 0.3333, 0.6667, 0.3796], ["Si", 0.3333, 0.1667, 0.3796], ["Si", 0.5, 0.5, 0.3796], ["Si", 0.6667, 0.8333, 0.3796], ["Si", 0.5, 1.0, 0.3796], ["Si", 0.6667, 0.3333, 0.3796], ["Si", 0.8333, 0.6667, 0.3796], ["Si", 0.8333, 0.1667, 0.3796], ["C", 0.1667, 0.6667, 0.3658], ["C", 0.3333, 0.0, 0.3658], ["C", 0.1667, 0.1667, 0.3658], ["C", 0.3333, 0.5, 0.3658], ["C", 0.5, 0.8333, 0.3658], ["C", 0.5, 0.3333, 0.3658], ["C", 0.6667, 0.6667, 0.3658], ["C", 0.8333, 0.0, 0.3658], ["C", 0.6667, 0.1667, 0.3658], ["C", 0.8333, 0.5, 0.3658], ["C", 0.0, 0.8333, 0.3658], ["C", 0.0, 0.3333, 0.3658], ["H", 0.1667, 0.6667, 0.3423], ["H", 0.3333, 0.0, 0.3423], ["H", 0.1667, 0.1667, 0.3423], ["H", 0.3333, 0.5, 0.3423], ["H", 0.5, 0.8333, 0.3423], ["H", 0.5, 0.3333, 0.3423], ["H", 0.6667, 0.6667, 0.3423], ["H", 0.8333, 0.0, 0.3423], ["H", 0.6667, 0.1667, 0.3423], ["H", 0.8333, 0.5, 0.3423], ["H", 0.0, 0.8333, 0.3423], ["H", 0.0, 0.3333, 0.3423], ["Si", 0.0026, 0.4973, 0.0011], ["Si", 0.1619, 0.8269, 0.0016], ["Si", 0.9955, 0.9978, 0.9995], ["Si", 0.1662, 0.3298, 0.9978], ["Si", 0.3334, 0.6626, 0.0006], ["Si", 0.3258, 0.1605, 0.9998], ["Si", 0.5001, 0.5021, 0.9996], ["Si", 0.6693, 0.8316, 0.0011], ["Si", 0.5008, 0.0001, 0.9991], ["Si", 0.6614, 0.3345, 0.999], ["Si", 0.8344, 0.6664, 0.0001], ["Si", 0.8298, 0.1664, 0.0003], ["C", 0.1678, 0.6648, 0.0145], ["C", 0.332, 0.996, 0.0128], ["C", 0.163, 0.1634, 0.0131], ["C", 0.3314, 0.4977, 0.0141], ["C", 0.5006, 0.8329, 0.0125], ["C", 0.4936, 0.3299, 0.0132], ["C", 0.6693, 0.6667, 0.0145], ["C", 0.8315, 0.9999, 0.014], ["C", 0.6628, 0.1671, 0.0133], ["C", 0.8338, 0.4983, 0.013], ["C", 0.9996, 0.8332, 0.0141], ["C", 0.9997, 0.3308, 0.0133], ["Si", 0.167, 0.666, 0.0556], ["Si", 0.3335, 0.9996, 0.055], ["Si", 0.1661, 0.1667, 0.0547], ["Si", 0.3326, 0.499, 0.0549], ["Si", 0.5002, 0.8333, 0.0549], ["Si", 0.4982, 0.3325, 0.0547], ["Si", 0.6675, 0.6668, 0.0553], ["Si", 0.8332, 0.9998, 0.0552], ["Si", 0.6655, 0.1667, 0.0548], ["Si", 0.8332, 0.4994, 0.0548], ["Si", 0.9997, 0.8335, 0.0553], ["Si", 0.0002, 0.3329, 0.0548], ["C", 0.1667, 0.5, 0.0688], ["C", 0.3333, 0.8333, 0.0688], ["C", 0.1667, 1.0, 0.0688], ["C", 0.3333, 0.3333, 0.0688], ["C", 0.5, 0.6667, 0.0688], ["C", 0.5, 0.1667, 0.0688], ["C", 0.6667, 0.5, 0.0688], ["C", 0.8333, 0.8333, 0.0688], ["C", 0.6667, 1.0, 0.0688], ["C", 0.8333, 0.3333, 0.0688], ["C", 0.0, 0.6667, 0.0688], ["C", 0.0, 0.1667, 0.0688], ["Si", 0.1667, 0.5, 0.1103], ["Si", 0.3333, 0.8333, 0.1103], ["Si", 0.1667, 1.0, 0.1103], ["Si", 0.3333, 0.3333, 0.1103], ["Si", 0.5, 0.6667, 0.1103], ["Si", 0.5, 0.1667, 0.1103], ["Si", 0.6667, 0.5, 0.1103], ["Si", 0.8333, 0.8333, 0.1103], ["Si", 0.6667, 1.0, 0.1103], ["Si", 0.8333, 0.3333, 0.1103], ["Si", 0.0, 0.6667, 0.1103], ["Si", 0.0, 0.1667, 0.1103], ["C", 0.1667, 0.6667, 0.1241], ["C", 0.3333, 0.0, 0.1241], ["C", 0.1667, 0.1667, 0.1241], ["C", 0.3333, 0.5, 0.1241], ["C", 0.5, 0.8333, 0.1241], ["C", 0.5, 0.3333, 0.1241], ["C", 0.6667, 0.6667, 0.1241], ["C", 0.8333, 0.0, 0.1241], ["C", 0.6667, 0.1667, 0.1241], ["C", 0.8333, 0.5, 0.1241], ["C", 0.0, 0.8333, 0.1241], ["C", 0.0, 0.3333, 0.1241], ["Si", 0.1667, 0.6667, 0.1654], ["Si", 0.3333, 0.0, 0.1654], ["Si", 0.1667, 0.1667, 0.1654], ["Si", 0.3333, 0.5, 0.1654], ["Si", 0.5, 0.8333, 0.1654], ["Si", 0.5, 0.3333, 0.1654], ["Si", 0.6667, 0.6667, 0.1654], ["Si", 0.8333, 0.0, 0.1654], ["Si", 0.6667, 0.1667, 0.1654], ["Si", 0.8333, 0.5, 0.1654], ["Si", 0.0, 0.8333, 0.1654], ["Si", 0.0, 0.3333, 0.1654], ["C", 1.0, 0.5, 0.1791], ["C", 0.1667, 0.8333, 0.1791], ["C", 0.0, 0.0, 0.1791], ["C", 0.1667, 0.3333, 0.1791], ["C", 0.3333, 0.6667, 0.1791], ["C", 0.3333, 0.1667, 0.1791], ["C", 0.5, 0.5, 0.1791], ["C", 0.6667, 0.8333, 0.1791], ["C", 0.5, 1.0, 0.1791], ["C", 0.6667, 0.3333, 0.1791], ["C", 0.8333, 0.6667, 0.1791], ["C", 0.8333, 0.1667, 0.1791], ["Si", 1.0, 0.5, 0.2205], ["Si", 0.1667, 0.8333, 0.2205], ["Si", 0.0, 0.0, 0.2205], ["Si", 0.1667, 0.3333, 0.2205], ["Si", 0.3333, 0.6667, 0.2205], ["Si", 0.3333, 0.1667, 0.2205], ["Si", 0.5, 0.5, 0.2205], ["Si", 0.6667, 0.8333, 0.2205], ["Si", 0.5, 1.0, 0.2205], ["Si", 0.6667, 0.3333, 0.2205], ["Si", 0.8333, 0.6667, 0.2205], ["Si", 0.8333, 0.1667, 0.2205], ["C", 0.1667, 0.6667, 0.2344], ["C", 0.3333, 0.0, 0.2344], ["C", 0.1667, 0.1667, 0.2344], ["C", 0.3333, 0.5, 0.2344], ["C", 0.5, 0.8333, 0.2344], ["C", 0.5, 0.3333, 0.2344], ["C", 0.6667, 0.6667, 0.2344], ["C", 0.8333, 0.0, 0.2344], ["C", 0.6667, 0.1667, 0.2344], ["C", 0.8333, 0.5, 0.2344], ["C", 0.0, 0.8333, 0.2344], ["C", 0.0, 0.3333, 0.2344], ["H", 0.1667, 0.6667, 0.2578], ["H", 0.3333, 0.0, 0.2578], ["H", 0.1667, 0.1667, 0.2578], ["H", 0.3333, 0.5, 0.2578], ["H", 0.5, 0.8333, 0.2578], ["H", 0.5, 0.3333, 0.2578], ["H", 0.6667, 0.6667, 0.2578], ["H", 0.8333, 0.0, 0.2578], ["H", 0.6667, 0.1667, 0.2578], ["H", 0.8333, 0.5, 0.2578], ["H", 0.0, 0.8333, 0.2578], ["H", 0.0, 0.3333, 0.2578], ["Al", 0.4714, 0.3584, 0.8847], ["N", 0.7025, 0.6081, 0.7799], ["O", 0.1595, 0.9817, 0.68], ["N", 0.7406, 0.3161, 0.8673], ["O", 0.3367, 0.6537, 0.9636], ["N", 0.7872, 0.9083, 0.8627], ["Al", 0.1986, 0.4333, 0.7791], ["Al", 0.3984, 0.3372, 0.7131], ["N", 0.1671, 0.3312, 0.9605], ["Al", 0.0794, 0.8438, 0.7651], ["Al", 0.3363, 0.0004, 0.6517], ["O", 0.455, 0.4885, 0.7376], ["Ba", 0.1311, 0.6909, 0.8711], ["Al", 0.0057, 0.5047, 0.8062], ["O", 0.2124, 0.5346, 0.9087], ["N", 0.3837, 0.5099, 0.8014], ["N", 0.0156, 0.6564, 0.7802], ["Al", 0.7291, 0.4516, 0.8422], ["Al", 0.6292, 0.8703, 0.8868], ["O", 0.8129, 0.1625, 0.9654], ["Al", 0.7758, 0.4043, 0.9034], ["N", 0.3435, 0.1699, 0.6397], ["Al", 0.9896, 0.6513, 0.9471], ["Al", 0.8893, 0.8018, 0.8686], ["Al", 0.3895, 0.3659, 0.8242], ["Al", 0.5793, 0.8977, 0.7722], ["O", 0.4153, 0.1655, 0.8784], ["Al", 0.1436, 0.6242, 0.6581], ["O", 0.5552, 0.7967, 0.7406], ["O", 0.3927, 0.316, 0.922], ["O", 0.0292, 0.998, 0.6359], ["Al", 0.0346, 0.8407, 0.6539], ["N", 0.2123, 0.8342, 0.7404], ["O", 0.2967, 0.1247, 0.9633], ["O", 0.6668, 0.2141, 0.9178], ["Al", 0.8058, 0.7999, 0.7842], ["O", 0.1747, 0.3248, 0.6375], ["Al", 0.5055, 0.6708, 0.9457], ["O", 0.4845, 0.9865, 0.6343], ["O", 0.9946, 0.3589, 0.7789], ["O", 0.2541, 0.9328, 0.9125], ["O", 0.2699, 0.3189, 0.6863], ["O", 0.183, 0.2672, 0.7663], ["O", 0.4917, 0.0009, 0.9611], ["O", 0.7602, 0.3646, 0.7539], ["O", 0.6825, 0.8606, 0.7972], ["O", 0.6403, 0.4527, 0.9064], ["Al", 0.4165, 0.6316, 0.7283], ["Al", 0.7979, 0.9813, 0.8257], ["Al", 0.6853, 0.09, 0.9385], ["O", 0.8092, 0.1516, 0.8203], ["Al", 0.8048, 0.5175, 0.778], ["O", 0.6501, 0.9602, 0.6823], ["Al", 0.4933, 0.8448, 0.6594], ["O", 0.2094, 0.212, 0.8349], ["Al", 0.8787, 0.2855, 0.8492], ["O", 0.0648, 0.7144, 0.6796], ["O", 0.558, 0.9817, 0.8805], ["O", 0.9333, 0.9482, 0.8098], ["O", 0.0327, 0.52, 0.9645], ["O", 0.1969, 0.5897, 0.8007], ["O", 0.9886, 0.4973, 0.6355], ["O", 0.3365, 0.4156, 0.8727], ["O", 0.669, 0.8251, 0.9639], ["Al", 0.1579, 0.2635, 0.8698], ["N", 0.5269, 0.7048, 0.9076], ["O", 0.9707, 0.2112, 0.8712], ["Al", 0.1125, 0.018, 0.8236], ["O", 0.1588, 0.8143, 0.9644], ["N", 0.0907, 0.9226, 0.858], ["O", 0.1807, 0.8474, 0.6327], ["O", 0.82, 0.2677, 0.6865], ["Al", 0.5121, 0.4943, 0.7757], ["Ba", 0.95, 0.11, 0.7406], ["Al", 0.2895, 0.1827, 0.7695], ["N", 0.5152, 0.525, 0.9634], ["Al", 0.8173, 0.1063, 0.6723], ["O", 0.772, 0.0005, 0.9188], ["N", 0.1273, 0.1377, 0.9015], ["O", 0.4934, 0.4868, 0.638], ["Al", 0.5129, 0.3398, 0.6532], ["N", 0.321, 0.6694, 0.6401], ["O", 0.979, 0.9891, 0.964], ["Al", 0.8262, 0.34, 0.6518], ["O", 0.3644, 0.9091, 0.6817], ["O", 0.9379, 0.5566, 0.9148], ["O", 0.3769, 0.6857, 0.8536], ["Ba", 0.9892, 0.4984, 0.7235], ["O", 0.6483, 0.3467, 0.964], ["O", 0.973, 0.1034, 0.6825], ["Al", 0.7899, 0.2567, 0.7854], ["O", 0.4398, 0.3075, 0.7903], ["Al", 0.8323, 0.8851, 0.9406], ["Al", 0.22, 0.0354, 0.8868], ["Ba", 0.6924, 0.7058, 0.6837], ["O", 0.1428, 0.4981, 0.682], ["O", 0.689, 0.0862, 0.7656], ["O", 0.1897, 0.0112, 0.7883], ["Al", 0.5574, 0.4122, 0.9416], ["O", 0.4086, 0.8163, 0.7899], ["O", 0.8394, 0.6288, 0.8562], ["O", 0.8669, 0.7055, 0.6375], ["Al", 0.3739, 0.6661, 0.8159], ["O", 0.546, 0.3707, 0.6907], ["O", 0.5426, 0.4094, 0.847], ["Ba", 0.5727, 0.1431, 0.7205], ["O", 0.8329, 0.1831, 0.6357], ["N", 0.6721, 0.3435, 0.6373], ["O", 0.9322, 0.8683, 0.7542], ["Al", 0.2048, 0.8653, 0.7027], ["O", 0.0308, 0.4534, 0.8421], ["O", 0.3489, 0.182, 0.7338], ["N", 0.7989, 0.406, 0.8095], ["O", 0.8557, 0.6765, 0.9642], ["O", 0.8949, 0.8497, 0.9082], ["O", 0.6302, 0.8193, 0.6368], ["Al", 0.1458, 0.1576, 0.6634], ["Al", 0.231, 0.7161, 0.7693], ["Al", 0.3119, 0.9737, 0.9475], ["O", 0.2517, 0.5738, 0.7482], ["Al", 0.1758, 0.4941, 0.9452], ["O", 0.4318, 0.631, 0.6894], ["Al", 0.2874, 0.4832, 0.6665], ["Al", 0.2176, 0.2223, 0.937], ["Al", 0.9231, 0.042, 0.8913], ["Al", 0.5771, 0.1499, 0.8817], ["Al", 0.3674, 0.5897, 0.8859]]}, "definitions": "The barrier for holes is the channel's valence edge less the insulator's, and that for electrons is the insulator's conduction edge less the channel's. By our own rule, the glass's valence edge passes over one filled level for every 20 anions, which in oxides usually puts it 0.2 to 0.7 eV under the highest, and with nitrogen can put it further. Its conduction edge passes over up to as many empty levels that are spread over fewer than ten atoms.", "run_times": ["r²SCAN and HSE06 on the channel's crystal (8 atoms): 8 s on 16 vCPUs (Intel Xeon).", "melt, quench and vibrations of the glass with PET-MAD, 6 runs (123 atoms): 1,304 to 2,643 s each on 4 vCPUs (AMD EPYC, Intel Xeon).", "r²SCAN relaxation of the glass in the DFT code, 6 runs (123 atoms): 203 to 426 s each on 16 vCPUs (AMD EPYC, Intel Xeon).", "levels of the glass in the DFT code, once with HSE06 and twice with dielectric-dependent PBE0, 6 runs (123 atoms): 145 to 244 s each on 16 vCPUs (AMD EPYC).", "melt and quench of the insulator on the channel with PET-MAD, 10 runs (295 atoms): 1,036 to 1,974 s each on 16 vCPUs (AMD EPYC, Intel Xeon).", "r²SCAN relaxation of the stack in the DFT code, 10 runs (391 atoms): 202 to 353 s each on 16 vCPUs (AMD EPYC, Intel Xeon)."]}